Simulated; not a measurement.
{"formula": "TiCoAs", "space_group": "F-43m", "property": "Bader charges", "method": {"name": "r²SCAN, with Bader's analysis of the density", "program": "our DFT code", "known_error": "In our tests on over 100 crystals, our DFT code's and VASP's mean charges of an element differed by 0.01 e in the median, and by about 0.3 e at most, in perchlorates, where our DFT code's match a calculation with all the electrons."}, "notes": ["A Bader charge is not an oxidation state: in a salt it's usually smaller, and in an alloy it also counts how the atoms share the space.", "Our own script averages the atoms' charges, and gives any maximum of the density on a bond between two like atoms of a non-metal or metalloid to those atoms.", "The remaining notes are on the crystal's structure and ground state.", "The gap in r²SCAN is typically 20 to 30% too narrow, by our tests."], "structure": {"cell": {"a": 5.566}, "sites": [["Ti", "4a", 0, 0, 0], ["Co", "4c", 0.25, 0.25, 0.25], ["As", "4b", 0.5, 0.5, 0.5]], "relaxed_in": "r²SCAN", "starting_structure": "a calculated one from the Open Quantum Materials Database"}, "values": {"mean_charges_e": {"Ti": 1.42, "Co": -0.63, "As": -0.79}, "mean_basin_volumes_Å3": {"Ti": 10.0, "Co": 13.4, "As": 19.8}}, "ground_state": {"method": "r²SCAN", "program": "our DFT code", "energy_above_hull_meV_per_atom": 0, "magnetic_order": "none"}, "run_times": {"this_property": ["Our DFT code, r²SCAN single point with Bader charges (3 atoms, 1,024 k-points): 9 s on 4 vCPUs (AMD EPYC)."]}}